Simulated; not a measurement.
{"formula": "BaEr4Si5O17", "space_group": "P2_1/m", "property": "orbital make-up of the electronic states", "method": {"name": "r²SCAN, with Löwdin's projections of the states", "program": "our DFT code", "known_error": "In our tests on 61 crystals, our DFT code and VASP agreed within 0.05 eV on a centre and 1 point on a share nine times in ten, but another choice of orbitals often changes a share by 10 to 60% of itself, and typically moves a centre by 0.1 eV, or by 0.3 for an early metal's d and 0.7 for a metal's p."}, "notes": ["Our DFT code projects the states on free atoms' orbitals, made orthogonal by Löwdin's method, and our own script averages over energy, so counts and shares are approximate.", "A shell's centre is the mean energy of the middle 80% of its filled states, over all its element's atoms, and its marks are the means around their 10% and 90% points. Its count includes its share of the bonds, so a formally empty shell has one too.", "What a shell has below the lowest energy that is counted, as in the 2s bands of N, O and F, is left out, so its count can be short.", "Energies are from the valence-band top, and states are counted down to −12 eV, or −17 for Ba 5p. A shell may have gaps between its marks, so its centre is a mean and needn't be a level. Weight in a distant band can pull a mark far out, and the centre too.", "The shares of the highest filled and the lowest empty state are means over any states that are degenerate with them. Those within 0.3 eV can differ, since a flatter band nearby can outweigh that state.", "The empty d shell of Ba is projected on for the shares, and not for the counts.", "The d shells of Ba and Er are wide enough to take in part of the neighbours' states, so their weight in the filled states can be too high.", "These states are calculated without spin–orbit coupling, which would split Ba 5p.", "The remaining notes are on the crystal's structure and ground state.", "Er is calculated as trivalent, with its 4f electrons held in the core, so their moment and levels are left out. Its PAW file is pslibrary's, regenerated with an added f projector that was set by agreement with VASP.", "The gap in r²SCAN is usually too narrow, but the 4f levels that are left out, above all Pr's and Tb's, can really lie inside a wide gap, and make the real one narrower still."], "caution": "Some of these results are doubtful; see the notes after them.", "structure": {"cell": {"a": 5.488, "b": 19.723, "c": 6.83, "beta": 106.76}, "sites": [["Ba", "2e", 0.2401, 0.25, 0.3107], ["Er", "4f", 0.3025, 0.0384, 0.618], ["Er", "4f", 0.3551, 0.6589, 0.022], ["Si", "2e", 0.0632, 0.25, 0.779], ["Si", "4f", 0.1969, 0.0613, 0.0947], ["Si", "4f", 0.2297, 0.635, 0.4954], ["O", "2a", 0, 0, 0], ["O", "2e", 0.3577, 0.25, 0.9183], ["O", "2e", 0.8614, 0.25, 0.9114], ["O", "4f", 0.0185, 0.1834, 0.6281], ["O", "4f", 0.0397, 0.1289, 0.1114], ["O", "4f", 0.1013, 0.5626, 0.5199], ["O", "4f", 0.3649, 0.6728, 0.7074], ["O", "4f", 0.3711, 0.0735, 0.939], ["O", "4f", 0.3761, 0.0348, 0.3147], ["O", "4f", 0.4216, 0.6288, 0.3525]], "relaxed_in": "r²SCAN", "starting_structure": "a calculated one from the Materials Project"}, "values": {"filled_shells": {"Ba 5p": {"electrons_per_atom": 5.9, "centre_eV": -10.28, "lower_mark_eV": -10.4, "upper_mark_eV": -9.4}, "Er 5d": {"electrons_per_atom": 1.2, "centre_eV": -2.8, "lower_mark_eV": -4.9, "upper_mark_eV": -0.9}, "Si 3p": {"electrons_per_atom": 0.9, "centre_eV": -3.93, "lower_mark_eV": -6.2, "upper_mark_eV": -2.0}, "O 2p": {"electrons_per_atom": 5.1, "centre_eV": -2.25, "lower_mark_eV": -5.1, "upper_mark_eV": -0.4}}, "shares_within_0.3_eV_of_the_valence_band_top_percent": {"O 2p": 96, "Er 5d": 2, "the rest": 2}, "shares_within_0.3_eV_of_the_conduction_band_bottom_percent": {"Er 5d": 7, "Ba 5d": 3, "O 2p": 3, "Si 3p": 2, "the rest": 85}, "shares_of_the_highest_filled_state_percent": {"O 2p": 97, "Er 5d": 1, "the rest": 1}, "shares_of_the_lowest_empty_state_percent": {"Er 5d": 6, "Ba 5d": 3, "Si 3p": 2, "O 2p": 1, "the rest": 89}}, "ground_state": {"method": "r²SCAN", "program": "our DFT code", "energy_above_hull_meV_per_atom": 0, "magnetic_order_without_4f_moments": "none"}, "notes_on_the_results": {"notes": ["The highest energy at which Ba 5p holds most of the states is −10.14 eV, and the next band begins 2.30 eV above that.", "The rest of the states lies in shells that aren't named, such as most elements' outer s, or in no orbital, as between the atoms. At the conduction-band bottom it is so large that the named shells are a poor description. Most metals' empty p shells aren't projected on, so their neighbours' counts and shares take in part of that weight."]}, "run_times": {"this_property": ["Our DFT code, r²SCAN single point with density of states, 2 runs (54 atoms, 60 k-points, 297-point k-mesh for the density of states): 3.7 to 4.0 min each on 16 vCPUs (AMD EPYC).", "Of these, the runs added for the analysis of the shells (methods run: r²SCAN) used 65 vCPU-minutes.", "Of these, the runs added for the analysis of the band edges (methods run: r²SCAN) used 59 vCPU-minutes.", "A calculation may also rest on runs that weren't added for it."]}}